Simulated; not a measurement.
{"formula": "C16H8Br4I3S12", "space_group": "P-1", "property": "plasma frequency and Fermi velocity", "method": {"name": "r²SCAN+rVV10", "program": "The DFT code and BoltzTraP2 26.3.1", "known_error": "In our tests on 28 metals, its plasma frequencies missed the measured ones by 13% in the median and were mostly too high, most of all in the magnets Fe and FeSn, at 1.7 and 2.6 times the measured."}, "notes": ["BoltzTraP2 interpolated the bands from 422 irreducible k-points. The sums over the Fermi surface are at 300 K, without spin–orbit coupling. The plasma frequency is Drude's, unscreened. All electrons are taken to have one mean free path λ, which isn't calculated. Correlations that make electrons heavier are left out."], "caution": "Some of these results are doubtful; see the notes after them.", "structure": {"cell": {"a": 6.713, "b": 7.363, "c": 16.051, "alpha": 95.29, "beta": 99.5, "gamma": 102.72}, "sites": [["C", "2i", 0.0815, 0.4999, 0.121], ["C", "2i", 0.0867, 0.5522, 0.3079], ["C", "2i", 0.1176, 0.6063, 0.8562], ["C", "2i", 0.267, 0.0958, 0.3388], ["C", "2i", 0.2727, 0.5454, 0.2856], ["C", "2i", 0.3632, 0.6939, 0.4436], ["C", "2i", 0.451, 0.0908, 0.3171], ["C", "2i", 0.4631, 0.7716, 0.5244], ["H", "2i", 0.0922, 0.4436, 0.0569], ["H", "2i", 0.0918, 0.6505, 0.1239], ["H", "2i", 0.1229, 0.7555, 0.8579], ["H", "2i", 0.2526, 0.5895, 0.9005], ["S", "2i", 0.0945, 0.6498, 0.4121], ["S", "2i", 0.1617, 0.5166, 0.7535], ["S", "2i", 0.2672, 0.1819, 0.4435], ["S", "2i", 0.3127, 0.4623, 0.1864], ["S", "2i", 0.3285, 0.8311, 0.6028], ["S", "2i", 0.4949, 0.6361, 0.3644], ["I", "1a", 0, 0, 0], ["I", "2i", 0.3733, 0.2332, 0.9589], ["Br", "2i", 0.0089, 0.0093, 0.2668], ["Br", "2i", 0.4873, 0.9945, 0.2102]], "relaxed_in": "r²SCAN+rVV10", "starting_structure": "a measured one from the Crystallography Open Database"}, "values": {"plasma_frequency_eV": 0.73, "rms_fermi_velocity_1e5_m_per_s": 1.68, "resistivity_times_mean_free_path_1e-16_ohm_m2": 162, "lowest_plasma_frequency_eV": 0.06, "highest_plasma_frequency_eV": 1.19, "resistivity_times_mean_free_path_along_best_axis_1e-16_ohm_m2": 63.5, "resistivity_times_mean_free_path_along_worst_axis_1e-16_ohm_m2": null}, "ground_state": {"method": "r²SCAN+rVV10", "program": "dft", "energy_above_hull_meV_per_atom": 249, "magnetic_order": "none"}, "notes_on_the_results": {"notes": ["The plasma frequency is 1.19 eV at 6° from [110], 0.45 along [1−10] and 0.06 normal to the ab plane, with a root mean square of 0.73. On their own k-mesh, these sums have 0.13 states per eV and atom at the Fermi level.", "The resistivity times λ is 63.5 × 10⁻¹⁶ Ω m² at 3° from [110], 361 at 3° from [1−10] and 22000 normal to the ab plane, with a harmonic mean of 162. A product of over 999 isn't given as a value, since it is only rough, and the k-mesh's noise can make it far too low.", "A plasma frequency under 0.2 eV may be mostly the k-mesh's noise.", "The remaining notes are on the crystal's structure and ground state.", "The ground state's Fermi level lies about 0.2 eV below a gap of about 1.0 eV, with 1 hole between them for every 43 atoms."]}, "run_times": {"this_property": ["r²SCAN+rVV10 single point with band energies, 5 runs (43 atoms, 60 k-points): from 67 s (bands at 58 k-points) to 2.6 min (bands at 320 k-points) on 16 vCPUs, summing to 8.5 min.", "BoltzTraP2, band interpolation and Boltzmann transport, 3 runs (43 atoms, 2 bands): from 2 s (58 irreducible k-points) to 3 s (422 irreducible k-points) on 4 vCPUs (AMD EPYC), summing to 7 s.", "Together these used 2.3 vCPU-hours."]}}